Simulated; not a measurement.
{"formula": "SmMgIn", "space_group": "P-62m", "property": "Seebeck coefficient against doping and temperature", "of": {"carriers": "holes"}, "method": {"name": "Boltzmann equation at a constant relaxation time, on r²SCAN's bands with spin–orbit coupling", "program": "VASP 6.6.1 and BoltzTraP2 26.3.1", "known_error": "In our tests on six undoped semimetals at 300 K, it had the wrong sign in four, and missed the measured coefficients by 9 to 177 μV/K. In later tests with our DFT code on ScAs and WSi₂, whose bands overlap by over 1 eV, it had the right signs, and missed their small coefficients by up to 7 μV/K. Our only test on a doped crystal whose bands overlap by over 0.1 eV in r²SCAN was Cu₃SbSe₄, which is really a semiconductor, and there it missed measured coefficients by up to 340 μV/K."}, "notes": ["The bands are VASP's, with its own PAW files, since our DFT code can't give spin–orbit coupling with the PAW files that we made to hold 4f in the core. So their gap without the coupling can differ from the ground state's.", "BoltzTraP2 interpolated the bands from 585 k-points that symmetry leaves distinct, and misses further points near the edges by about 2 meV.", "Each mass is that of one parabolic band with as many holes and the same conductivity or Seebeck coefficient. Those are of the holes alone, and count the undoped crystal's own among them.", "The values without an axis are for grains of all orientations side by side.", "While one sign of carrier conducts, the coefficient depends on how the relaxation time changes with energy, and not on its length. The second set of values has scattering in proportion to the density of states, which in doped crystals missed measurements by more, nearly always falling short, and sometimes had the wrong sign. Among undoped semimetals it had the measured sign in CoSi, NbP, NbAs, TaAs and ScAs, but on r²SCAN's bands not in Fe₂VAl.", "Doping only moves the Fermi level in the static crystal's bands, which is crude at 10²¹ per cm³. Phonon drag and polarons are left out, and whether the crystal can be so doped or so heated isn't calculated.", "The remaining notes are on the crystal's structure and ground state.", "Sm is calculated as trivalent, with its 4f electrons held in the core, so their moment and levels are left out. Its PAW file is pslibrary's, regenerated with an added f projector that was set by agreement with VASP."], "caution": "Some of these results are doubtful; see the notes after them.", "structure": {"cell": {"a": 7.62, "c": 4.721}, "sites": [["Sm", "3f", 0.4319, 0, 0], ["Mg", "3g", 0.7588, 0, 0.5], ["In", "1a", 0, 0, 0], ["In", "2d", "1/3", "2/3", 0.5]], "relaxed_in": "r²SCAN", "starting_structure": "a measured one from the Crystallography Open Database"}, "values": {"net_doping_per_cm3": [1e+18, 1e+19, 1e+20, 1e+21], "seebeck_coefficient_microvolt_per_K": {"300 K": [-15, -16, -16, 23], "600 K": [-26, -25, -22, 41], "900 K": [-24, -23, -18, 44]}, "seebeck_coefficient_with_scattering_by_density_of_states_microvolt_per_K": {"300 K": [12, 12, 9, -24], "600 K": [15, 14, 11, -28], "900 K": [12, 12, 9, -23]}, "seebeck_coefficient_by_axis_microvolt_per_K": {"a": {"300 K": [2, 2, 1, 12], "600 K": [-11, -10, -5, 30], "900 K": [-23, -23, -16, 39]}, "c": {"300 K": [-26, -26, -27, 31], "600 K": [-35, -35, -33, 50], "900 K": [-24, -23, -19, 47]}}, "conductivity_over_relaxation_time_1e18_per_ohm_m_s": {"300 K": [41, 41, 39, 44], "600 K": [41, 41, 40, 44], "900 K": [44, 44, 43, 47]}, "conductivity_over_relaxation_time_by_axis_1e18_per_ohm_m_s": {"a": {"300 K": [23, 23, 23, 29], "600 K": [24, 24, 24, 29], "900 K": [27, 27, 27, 30]}, "c": {"300 K": [78, 77, 72, 74], "600 K": [76, 76, 72, 75], "900 K": [79, 78, 77, 81]}}, "undoped_seebeck_coefficient_microvolt_per_K": {"300 K": -15, "600 K": -26, "900 K": -24}, "undoped_seebeck_coefficient_with_scattering_by_density_of_states_microvolt_per_K": {"300 K": 12, "600 K": 15, "900 K": 12}, "undoped_seebeck_coefficient_by_axis_microvolt_per_K": {"a": {"300 K": 2, "600 K": -11, "900 K": -23}, "c": {"300 K": -26, "600 K": -35, "900 K": -24}}, "undoped_conductivity_over_relaxation_time_1e18_per_ohm_m_s": {"300 K": 41, "600 K": 41, "900 K": 44}, "undoped_conductivity_over_relaxation_time_by_axis_1e18_per_ohm_m_s": {"a": {"300 K": 23, "600 K": 24, "900 K": 27}, "c": {"300 K": 78, "600 K": 76, "900 K": 79}}, "undoped_carriers_of_each_sign_per_cm3": {"300 K": 2.4e+20, "600 K": 2.9e+20, "900 K": 3.9e+20}, "fermi_level_below_the_valence_band_top_eV": {"300 K": [0.38, 0.39, 0.41, 0.62], "600 K": [0.4, 0.4, 0.42, 0.6], "900 K": [0.41, 0.41, 0.43, 0.57]}, "conductivity_mass_in_electron_masses": {"300 K": [0.36, 0.36, 0.38, 0.64], "600 K": [0.41, 0.41, 0.43, 0.67], "900 K": [0.49, 0.5, 0.51, 0.73]}, "seebeck_mass_in_electron_masses": {"300 K": [0.38, 0.38, 0.39, 0.78], "600 K": [0.44, 0.45, 0.47, 0.93], "900 K": [0.58, 0.58, 0.61, 0.99]}, "highest_power_factor_over_relaxation_time_1e10_W_per_m_K2_s": {"300 K": 2.2, "600 K": 7.4, "900 K": 8.9}, "doping_at_that_power_factor_per_cm3": {"300 K": 1e+21, "600 K": 1e+21, "900 K": 1e+21}, "seebeck_coefficient_at_that_power_factor_microvolt_per_K": {"300 K": 23, "600 K": 41, "900 K": 44}, "overlap_of_these_bands_eV": 0.53}, "ground_state": {"method": "r²SCAN", "program": "our DFT code", "energy_above_hull_meV_per_atom": 0, "magnetic_order_without_4f_moments": "none"}, "notes_on_the_results": {"notes": ["The undoped crystal's own electrons and holes change the coefficient by 10 μV/K or more up to 10²⁰ per cm³ at 300 K, up to 10²¹ at 600 K and up to 10²¹ at 900 K, and the second set's often at heavier doping and lower temperature too. Those values, of which some even have their sign reversed, hang on the overlap, and on giving electrons and holes the same relaxation time. r²SCAN can close a real gap. In our DFT code and without spin–orbit coupling, HSE06 gives these bands no gap.", "The bands have an overlap of 0.53 eV, against an overlap of 0.54 eV without spin–orbit coupling. A narrow gap or an overlap can change much with the method, and these results with it. The 4f electrons of Sm are held in the core. That leaves out their moments, which would scatter the carriers, and their levels, which may lie in the gap and trap them.", "Within 0.3 eV of their top, the valence bands have maxima at Γ (one valley) and at Γ (one valley, 0.02 eV lower).", "If the real crystal has a gap, even HSE06 may leave it too narrow or closed, since the structure was relaxed without one, which can move the bonds that set it.", "The undoped values hang on the overlap, and the coefficient above all on the assumption that electrons and holes have the same relaxation time. At 300, 600 and 900 K the two sets disagree even in its sign, so the bands alone don't settle it.", "The highest power factor is sought among the dopings of 10¹⁷ to 10²¹ per cm³ that give the coefficient the carriers' own sign, and leave the Fermi level within 0.5 eV of the overlap. At 300, 600 and 900 K it is still rising at one of those limits. At 300, 600 and 900 K its coefficient is under 100 μV/K in size, so the carriers' own conduction of heat would leave a poor thermoelectric.", "The remaining notes are on the crystal's structure and ground state.", "Learned potentials relaxed some other structures of this formula and put them higher, and DFT didn't calculate them, so one may still be lower."]}, "run_times": {"this_property": ["VASP, r²SCAN single point, 2 runs (9 atoms): 44 s (36 k-points, light settings) and 3.1 min (243 k-points) on 4 vCPUs (AMD EPYC).", "VASP, r²SCAN single point with band energies (9 atoms, 225 k-points, bands at 267 k-points): 13 min on 16 vCPUs (AMD EPYC).", "VASP, r²SCAN+SOC single point with band energies, 4 runs (9 atoms, 324 k-points): from 33 min (bands at 25 k-points) to 77 min (bands at 243 k-points) on 16 vCPUs, summing to 3.7 h.", "BoltzTraP2, band interpolation and Boltzmann transport (9 atoms, 24 bands, 585 irreducible k-points): 22 s on 4 vCPUs (AMD EPYC).", "BoltzTraP2, band interpolation and search for valleys (9 atoms, 24 bands, 585 irreducible k-points): 16 s on 4 vCPUs (AMD EPYC).", "Together these used 62 vCPU-hours."]}}